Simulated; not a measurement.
{"title": "AlF₃ leaving (*F)(*NH)AlF₂, on bare AlN(10-10) (after 3 HF)", "sort": "desorption of a product", "process": "chemical etching, by neutral molecules or atoms in a vacuum, with no ions, light or solvent", "equation": "(*F)(*NH)AlF₂ → the surface without it + AlF₃(g)", "notation": "A star marks an atom that is bound to the rest of the solid, a dot a dangling bond, and (g) one molecule or atom in the gas.", "surface": "bare AlN(10-10). The surface had already been through *Al + *N + HF(g) → *Al–F + *N–H. Then came *AlF + *N + HF(g) → *AlF–F + *N–H. Then came *AlF₂ + *N + HF(g) → *AlF₂–F + *N–H. Each earlier step gave the lowest such product that a search found, whatever its barrier. A freer search of one of those steps ended with another bond broken, and the search for this step didn't start from that form, whatever its energy.", "series": [{"series": "A surface atom desorbs with its end groups (the earlier steps: 3 × HF on one cation; what leaves with it: F₃)", "what_changes": "the surface and its site", "here": "bare AlN(10-10); Al"}, {"series": "A surface atom desorbs with its end groups (the surface: bare AlN(10-10); the earlier steps: 3 × HX on one Al; what leaves with it: X₃; the atom: Al)", "what_changes": "the halogen X", "here": "F"}], "method": {"slab": "The slab was cut from the bulk crystal, with 4 bilayers and a bare, relaxed back. The lowest 2 are held. For this record DFT relaxed all but the 48 held atoms of the slab's 102 (Al₄₈N₄₈H₃F₃), in a periodic cell of 10.56 by 9.95 Å at 118° (0.93 nm²) that is 25 Å high. The cell's sides and the held atoms' places were set beforehand, with our DFT code, another plane-wave PAW code.", "dft": "Plane-wave PAW DFT in VASP 6.6.1, with a cutoff of 500 eV, the Γ point alone, Gaussian smearing of 0.01 eV and a dipole correction. Each gas is one molecule in a box, at the same cutoff. The PAW datasets are VASP's Al, F_GW_new, H_GW and N_GW_new, whose projectors are applied in real space on slabs. Structures were converged on r²SCAN+rVV10's own forces, to 0.03 eV/Å unless a doubt says otherwise, by our optimiser, in which a learned potential only chooses the next point. Each energy is then a single point from a fresh start, with its total moment held at a whole number. Where a closed shell on a slab had orbitals that polarise easily, or a narrow gap, a start with opposed moments was tried too, and a triplet if that won, if the gap was narrow or, in r²SCAN+rVV10, if one atom had filled and empty levels close together. A molecule with a small gap was tried at other total moments. Other methods began from r²SCAN+rVV10's moments, and on a slab kept an open shell's total. The lowest state is given, and that search can miss a lower one. The values in HSE06-D3(BJ), rev-vdW-DF2 and RPBE are such single points on r²SCAN+rVV10's structures, and not those methods' own minima or saddles. RPBE has no dispersion term, so can put a state that dispersion binds, as it does a large adsorbed molecule, far too high. The values on a finer k-mesh are single points on the same structures. Short launches in RPBE start each run, seed its spins, and print the charges of r²SCAN+rVV10's orbitals, which they then hold still. Their energies and forces, of which VASP can warn, aren't used. HSE06's exact exchange is on VASP's coarser grid (PRECFOCK = Fast), which by an estimate puts about 1% of such cases off by 0.02 to 0.05 eV, or over 10% of a small value.", "search": "Paths were searched with the potential PET-MAD (PET-MAD-S 1.6, learned from r²SCAN without spin), with D3(BJ) added. From 1 choice of reacting atoms it relaxed 109 poses with the bonds half made, tried to climb from 15 of them to saddles, and drove the bonds from 10 other starts, and found 23 paths, repeats included. 4 of the lowest paths were then tried in DFT. The record gives the lowest, preferring those without side reactions. Each saddle has a negative curvature in DFT, and was followed down on both sides. A lower path, or another reaction altogether, may exist. Beside those counts, a second search from 30 new starts, with another learned potential, offered DFT one further path. The lowest product was also sought by a second search, from new starts.", "zero_point_terms": "They are harmonic, from the vibrations of 13 atoms at and around the reacting bonds, with all the others held. DFT's are from central differences of 0.03 Å, which soften the turning of an X–H, so that a free H₂'s or HF's reads up to about 200i cm⁻¹. "}, "known_errors": ["This sort of step hasn't been checked against measurements. Where 17 saddles from the same search were set against experiments, mostly for small molecules on silicon and metals, r²SCAN+rVV10's energy from the gas was off by 0.38 eV on average (70% of their mean size), and too low in 16. These checks, and any counts of repeated searches, are from calculations in our DFT code, another code. The quickest 26 of 28 steps that were searched afresh in both codes had the same sort of outcome, though in one a search found only a part of the path. Their r²SCAN+rVV10 barriers and other energies differed by a mean 0.018 eV (under 2%), and by at most 0.05 eV but for two reaction energies (0.13 and 0.28 eV), whose searches probably found different products. The other 2 weren't compared.", "In a random 44 steps with a whole barrier, a harder search from another seed moved that by a mean 0.04 eV (3%), and lowered no highest saddle by over 0.05 eV, but in two it found only a barrier 0.3 or 0.5 eV (5 or 48%) higher. Of eight with a partial or stray path, it lowered one by 1.05 eV (75% of those barriers' mean). Of 11 with no barrier, it gave a saddle in one. ", "Energies are electronic ones, extrapolated to no smearing, with no zero-point, thermal or entropy terms and no spin–orbit coupling. They hold for this slab and coverage, and the slab's size wasn't varied for this case.", "A surface that earlier steps prepared may not be in its lowest form. "], "doubts": ["Some of these results are doubtful; see the notes after them."], "reacting_bonds": {"mechanism_searched": "The reacting Al atom and its F₃ are drawn away from every atom that holds them. They may rest on others before they desorb.", "site_and_mechanism": "directly", "bonds_to_break": ["Al85–N91", "F99–Al90"]}, "outcome": "Two saddles were found on the path. The step's largest rise is from intermediate 1 to the products apart. The group first moves to another site (Al85–N96 and Al89–F101 formed), so the saddles are those of that move, and not of its leaving.", "values": [{"quantity": "barrier, for a move to another site"}, {"quantity": "reverse barrier, for a move to another site"}, {"quantity": "largest rise", "definition": "Each method's own largest rise from one state to a later one, between the reactants and the products, among the states that it calculated. In r²SCAN+rVV10 it's from intermediate 1 to the products apart.", "eV": {"r²SCAN+rVV10": 4.13, "HSE06-D3(BJ)": 4.11, "rev-vdW-DF2": 3.72, "RPBE": 2.98, "r²SCAN+rVV10 on a finer k-mesh": 4.13}, "agreement": "The slab's 3 methods with dispersion span 0.41 eV, or 10% of r²SCAN+rVV10's value.", "zero_point_term_to_add_eV": {"r²SCAN+rVV10": -0.05}}, {"quantity": "reaction energy"}, {"quantity": "reaction energy before anything leaves, for a move to another site"}, {"quantity": "desorption energy of what leaves", "definition": "The energy of the products apart less that of the path's end. It includes the surface's relaxation afterwards, and no barrier to it was searched for.", "eV": {"r²SCAN+rVV10": 4.11, "HSE06-D3(BJ)": 4.11, "rev-vdW-DF2": 3.72, "RPBE": 2.98, "r²SCAN+rVV10 on a finer k-mesh": 4.11}, "agreement": "The slab's 3 methods with dispersion agree on the sign, and span 0.39 eV, or 9% of r²SCAN+rVV10's value. RPBE, without dispersion, has the same sign as r²SCAN+rVV10.", "zero_point_term_to_add_eV": {"r²SCAN+rVV10": -0.06}}], "notes": ["A separate search over sites and conformers found no product of this equation alone that lies more than 0.05 eV below this path's."], "states": {"about": "All of these are r²SCAN+rVV10's, unless a key names another method. An atom's number is its place in the cell, and a bonded neighbour is any atom within about 1.3 times the sum of the covalent radii, which at a saddle can be a mere contact. Energies count from the surface before the step, with any arriving gas far away. An imaginary wavenumber is from DFT's curvature along a direction that the optimiser's model gave, so its size is roughly a lower limit. Stiff vibrations are the harmonic ones above 1300 cm⁻¹, of the atoms around the reacting bonds alone. A slab's gap and edges are those of the whole thin slab at its k-points, surface states and underside included, so they aren't the material's own. Where a molecule has no bound empty level, its LUMO is a state of its box. The dipole is the whole cell's, and is positive where its positive end is on top. Bader's charges are from VASP's smooth valence density, in basins that critic2 found, and in tests lay up to 0.23 e from those of our DFT code (about 6% of Si's, and 10% of H's). ", "in_order": [{"state": "the surface before the step", "is": "a minimum", "energy_eV": 0.0, "lengths_Å": {"Al85–N91": 1.91, "F99–Al90": 1.85}, "stiff_vibrations_per_cm": [3304, 3500], "bonded_neighbours_Å": {"Al85": "F101 1.65, F97 1.67, F99 1.79, N91 1.91", "Al90": "N96 1.79, N79 1.88, N84 1.89, F99 1.85", "N91": "H98 1.03, Al85 1.91, Al74 1.92, Al76 1.95", "F99": "Al85 1.79, Al90 1.85"}, "bader_charges_e": {"Al85": 2.5, "Al90": 2.43, "N91": -1.98, "F99": -0.89}, "gap_eV": {"r²SCAN+rVV10": 2.97, "HSE06-D3(BJ)": 3.74}, "band_edges_from_the_vacuum_eV": {"r²SCAN+rVV10": {"highest_filled": -6.57, "lowest_empty": -3.6}, "HSE06-D3(BJ)": {"highest_filled": -7.12, "lowest_empty": -3.38}}, "dipole_e_Å": -0.49}, {"state": "the path's start", "is": "a minimum", "energy_eV": -1.11, "lengths_Å": {"Al85–N91": 2.18, "F99–Al90": 1.77}, "stiff_vibrations_per_cm": [3392, 3497], "bonded_neighbours_Å": {"Al85": "F97 1.65, F101 1.90, F99 2.03, N96 1.88, N91 2.18", "Al90": "F99 1.77, N79 1.86, N96 1.86, N84 1.86", "N91": "H98 1.02, Al74 1.89, Al76 2.00, Al85 2.18", "F99": "Al90 1.77, Al85 2.03"}, "bader_charges_e": {"Al85": 2.49, "Al90": 2.44, "N91": -2.0, "F99": -0.89}, "gap_eV": {"r²SCAN+rVV10": 2.71, "HSE06-D3(BJ)": 3.47}, "dipole_e_Å": -0.57, "other_bonds_since_the_reactants": "Al85–N96 and Al89–F101 formed"}, {"state": "saddle 1", "is": "a saddle", "energy_eV": -1.06, "lengths_Å": {"Al85–N91": 2.64, "F99–Al90": 1.79}, "stiff_vibrations_per_cm": [3458, 3467], "bonded_neighbours_Å": {"Al85": "F97 1.64, F101 1.85, F99 1.98, N96 1.83", "Al90": "F99 1.79, N84 1.85, N79 1.85, N96 1.87", "N91": "H98 1.02, Al74 1.85, Al76 1.92", "F99": "Al90 1.79, Al85 1.98"}, "bader_charges_e": {"Al85": 2.48, "Al90": 2.44, "N91": -1.98, "F99": -0.89}, "gap_eV": {"r²SCAN+rVV10": 2.8, "HSE06-D3(BJ)": 3.56}, "dipole_e_Å": -0.39, "other_bonds_since_the_reactants": "Al85–N96 and Al89–F101 formed"}, {"state": "intermediate 1", "is": "a minimum", "energy_eV": -1.19, "lengths_Å": {"Al85–N91": 3.37, "F99–Al90": 1.85}, "stiff_vibrations_per_cm": [3343, 3495], "bonded_neighbours_Å": {"Al85": "F97 1.65, F101 1.81, F99 1.89, N96 1.80", "Al90": "N84 1.83, N79 1.85, N96 1.87, F99 1.85", "N91": "H98 1.02, Al74 1.82, Al76 1.84", "F99": "Al90 1.85, Al85 1.89"}, "bader_charges_e": {"Al85": 2.48, "Al90": 2.43, "N91": -1.97, "F99": -0.9}, "gap_eV": {"r²SCAN+rVV10": 2.86, "HSE06-D3(BJ)": 3.62}, "dipole_e_Å": -0.16, "other_bonds_since_the_reactants": "Al85–N96 and Al89–F101 formed"}, {"state": "saddle 2", "is": "a saddle", "energy_eV": -0.97, "lengths_Å": {"Al85–N91": 3.48, "F99–Al90": 2.53}, "stiff_vibrations_per_cm": [3289, 3483], "bonded_neighbours_Å": {"Al85": "F97 1.66, F99 1.71, F101 1.80, N96 1.82", "Al90": "N84 1.81, N96 1.83, N79 1.83", "N91": "H98 1.02, Al74 1.82, Al76 1.83", "F99": "Al85 1.71"}, "bader_charges_e": {"Al85": 2.5, "Al90": 2.38, "N91": -1.98, "F99": -0.88}, "gap_eV": {"r²SCAN+rVV10": 2.87, "HSE06-D3(BJ)": 3.63}, "dipole_e_Å": -0.28, "other_bonds_since_the_reactants": "Al85–N96 and Al89–F101 formed"}, {"state": "the path's end", "is": "a minimum", "lengths_Å": {"Al85–N91": 3.62, "F99–Al90": 3.67}, "stiff_vibrations_per_cm": [3256, 3478], "bonded_neighbours_Å": {"Al85": "F99 1.65, F97 1.66, F101 1.79, N96 1.86", "Al90": "N84 1.80, N79 1.81, N96 1.82", "N91": "H98 1.02, Al74 1.81, Al76 1.82", "F99": "Al85 1.65"}, "bader_charges_e": {"Al85": 2.49, "Al90": 2.36, "N91": -1.98, "F99": -0.86}, "gap_eV": {"r²SCAN+rVV10": 2.85, "HSE06-D3(BJ)": 3.61}, "dipole_e_Å": -0.52, "other_bonds_since_the_reactants": "Al85–N96 and Al89–F101 formed"}, {"state": "the surface after the step", "is": "a minimum", "stiff_vibrations_per_cm": [3317, 3507], "bonded_neighbours_Å": {"Al90": "N96 1.76, N84 1.82, N79 1.83", "N91": "H98 1.02, Al76 1.82, Al74 1.82"}, "bader_charges_e": {"Al90": 2.34, "N91": -1.96}, "gap_eV": {"r²SCAN+rVV10": 3.06, "HSE06-D3(BJ)": 3.83}, "band_edges_from_the_vacuum_eV": {"r²SCAN+rVV10": {"highest_filled": -5.66, "lowest_empty": -2.6}, "HSE06-D3(BJ)": {"highest_filled": -6.16, "lowest_empty": -2.33}}, "dipole_e_Å": 0.03}, {"state": "the leaving gas", "is": "a molecule of AlF₃", "bonded_neighbours_Å": {"Al85": "F99 1.63, F101 1.63, F97 1.63", "F99": "Al85 1.63"}, "bader_charges_e": {"Al85": 2.5, "F99": -0.83}, "homo_lumo_gap_eV": {"r²SCAN+rVV10": 8.13, "HSE06-D3(BJ)": 9.31}}]}, "structures": {"about": "Positions in Å of the reacting groups and the atoms that hold them, with the vacuum along +z. The minima and saddles are r²SCAN+rVV10's. The slab is periodic in its plane, so two bonded atoms may be printed a cell apart.", "the path's start": "Al74 -4.71 8.79 13.84; Al76 -2.00 10.23 14.15; N79 -3.29 5.99 13.94; N84 -5.94 4.61 14.08; Al85 -4.99 8.34 16.33; Al89 -7.19 10.30 14.86; Al90 -4.89 5.93 14.88; N91 -3.36 9.13 15.12; N96 -5.74 7.58 14.79; F97 -4.55 8.62 17.90; H98 -2.73 8.50 15.62; F99 -4.41 6.40 16.51; F101 -6.39 9.63 16.35", "saddle 1": "Al74 -4.68 8.80 13.90; Al76 -1.97 10.23 14.13; N79 -3.29 5.99 13.97; N84 -5.95 4.60 14.06; Al85 -5.29 8.17 16.43; Al89 -7.22 10.30 14.85; Al90 -4.91 5.89 14.87; N91 -3.29 9.18 15.05; N96 -5.75 7.56 14.77; F97 -4.67 8.56 17.90; H98 -2.79 8.64 15.75; F99 -4.69 6.29 16.60; F101 -6.57 9.50 16.38", "saddle 2": "Al74 -4.64 8.80 13.98; Al76 -1.91 10.21 14.07; N79 -3.31 6.00 14.01; N84 -5.98 4.58 14.02; Al85 -5.85 7.95 16.58; Al89 -7.28 10.30 14.86; Al90 -4.98 5.89 14.76; N91 -3.04 8.98 14.81; N96 -5.75 7.54 14.81; F97 -4.67 8.75 17.42; H98 -3.06 8.98 15.83; F99 -5.85 6.32 17.09; F101 -7.03 9.31 16.45", "the path's end": "Al74 -4.65 8.78 14.03; Al76 -1.91 10.20 14.07; N79 -3.29 6.02 13.97; N84 -5.99 4.58 14.00; Al85 -5.99 8.10 16.70; Al89 -7.29 10.35 14.85; Al90 -4.95 5.89 14.67; N91 -3.03 8.96 14.82; N96 -5.76 7.50 14.96; F97 -4.60 8.77 17.32; H98 -3.05 8.96 15.83; F99 -6.76 7.00 17.67; F101 -7.01 9.55 16.44"}, "notes_on_the_results": {"doubts": ["By the path's start Al85, F97 and F101 have already moved by over 1 Å, with Al85–N96 and Al89–F101 formed. No saddle was located for that, and one may lie higher."]}, "run_times": ["search for the lowest product with the learned potential PET-MAD and D3(BJ), 6 runs (98 to 102 atoms): 179 to 385 s each on 16 vCPUs (AMD EPYC).", "r²SCAN+rVV10 relaxation in VASP, with the learned potential PET-MAD choosing the steps (96 atoms): 208 s on 16 vCPUs (AMD EPYC).", "r²SCAN+rVV10 single point in VASP, after a rough start in RPBE, 32 runs (96 to 102 atoms): 141 to 953 s each on 32 vCPUs (AMD EPYC, Intel Xeon).", "r²SCAN+rVV10 relaxation of a molecule in VASP, with the learned potential PET-MAD choosing the steps, 3 runs (2 to 4 atoms): 112 to 149 s each on 8 vCPUs (AMD EPYC).", "r²SCAN+rVV10 single point of a molecule in VASP, after a rough start in RPBE, 4 runs (2 to 4 atoms): 30 to 132 s each on 8 vCPUs (AMD EPYC).", "r²SCAN+rVV10 relaxation in VASP, with the learned potential PET-MAD choosing the steps, 18 runs (98 to 102 atoms): 141 to 1,712 s each on 32 vCPUs (AMD EPYC, Intel Xeon).", "relaxations with the learned potential PET-MAD and D3(BJ) (102 atoms): 136 s on 8 vCPUs (AMD EPYC).", "search for the step's paths with the learned potential PET-MAD and D3(BJ) (102 atoms): 947 s on 16 vCPUs (Intel Xeon).", "starts for a second search with the learned potential PET-MAD and D3(BJ) (102 atoms): 180 s on 8 vCPUs (AMD EPYC).", "searches for saddles and their ends with a learned potential, and not DFT (102 atoms): 32 s on one shared H100.", "single points on a second search's paths with the learned potential PET-MAD and D3(BJ) (102 atoms): 55 s on 4 vCPUs (AMD EPYC).", "r²SCAN+rVV10 search for saddles and their ends in VASP, with the learned potential PET-MAD choosing the steps (102 atoms): 2,771 s on 32 vCPUs (AMD EPYC).", "first guesses at the step's saddles with the learned potential PET-MAD and D3(BJ) (102 atoms): 378 s on 16 vCPUs (AMD EPYC).", "relaxations with a learned potential, and not DFT (98 atoms): 9 s on one shared H100.", "checks of the proposed structures with the learned potential PET-MAD and D3(BJ) (102 atoms): 23 s on 8 vCPUs (Intel Xeon).", "rev-vdW-DF2 single point of a molecule in VASP, after a rough start in RPBE (4 atoms): 36 s on 8 vCPUs (AMD EPYC).", "RPBE single point of a molecule in VASP, after a rough start in RPBE (4 atoms): 17 s on 8 vCPUs (AMD EPYC).", "HSE06-D3(BJ) single point of a molecule in VASP, after a rough start in RPBE (4 atoms): 21 s on 8 vCPUs (AMD EPYC).", "rev-vdW-DF2 single point in VASP, after a rough start in RPBE, 7 runs (98 to 102 atoms): 112 to 242 s each on 16 vCPUs (AMD EPYC, Intel Xeon).", "RPBE single point in VASP, after a rough start in RPBE, 7 runs (98 to 102 atoms): 88 to 121 s each on 16 vCPUs (AMD EPYC, Intel Xeon).", "HSE06-D3(BJ) single point in VASP, after a rough start in RPBE, 7 runs (98 to 102 atoms): 199 to 281 s each on 32 vCPUs (AMD EPYC, Intel Xeon).", "r²SCAN+rVV10 force constants by finite differences in VASP, 7 runs (98 to 102 atoms): 2,573 to 3,592 s each on 32 vCPUs (AMD EPYC, Intel Xeon).", "r²SCAN+rVV10 force constants by finite differences in VASP (4 atoms): 460 s on 8 vCPUs (AMD EPYC)."]}